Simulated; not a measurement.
{"formula": "YPt4Cu", "space_group": "F-43m", "property": "electric field gradients and quadrupole couplings", "method": {"name": "r²SCAN", "program": "dft", "known_error": "These runs use's own PAW data, which differ from the ground state's."}, "notes": ["The gradients are for atoms at rest. Vzz is the tensor's principal value of largest size.", "Spin–orbit coupling is left out, which can move the gradients at and beside Pt. In our tests it moved some heavy elements' by next to nothing, and Bi's in Bi₂Se₃ by over half.", "We haven't compared a gradient at Pt with measurement, so the known error doesn't cover it."], "structure": {"cell": {"a": 7.463}, "sites": [["Y", "4a", 0, 0, 0], ["Pt", "16e", 0.6243, 0.6243, 0.6243], ["Cu", "4c", 0.25, 0.25, 0.25]], "relaxed_in": "r²SCAN", "starting_structure": "a calculated one from the Alexandria database"}, "values": {"sites": {"Y": {"Vzz_1e21_V_per_m2": 0.0}, "Pt": {"Vzz_1e21_V_per_m2": -19.8, "asymmetry": 0.0, "Vzz_axis": "along ⟨111⟩"}, "Cu": {"Vzz_1e21_V_per_m2": 0.0}}}, "ground_state": {"method": "r²SCAN", "program": "dft", "energy_above_hull_meV_per_atom": 78, "magnetic_order": "none"}, "notes_on_the_results": {"notes": ["Among the atoms of Pt, Vzz lies along 4 different directions.", "By Löwdin's projections in the DFT code, Pt's d orbitals hold 8.99 electrons, and dxy + dx²−y² − (dxz + dyz)/2 − dz² is +0.20, with z along the axis of Vzz. These counts move charge from anions to cations, so they compare only between sites with like neighbours, and to about 0.03 electron. A positive imbalance makes Vzz more positive, but uneven p orbitals, which aren't counted, often outweigh it.", "The gradient at Pt is what is left of large parts that cancel."]}, "run_times": {"this_property": ["r²SCAN single point with electric field gradients (6 atoms, 16×16×16 k-mesh): 32 s on 4 vCPUs (Intel Xeon).", "r²SCAN single point with electric field gradients on a coarser k-mesh as a check (6 atoms, 12×12×12 k-mesh): 34 s on 4 vCPUs (Intel Xeon).", "r²SCAN single point (6 atoms, 1,024 k-points): 20 s on 4 vCPUs (Intel Xeon).", "Together these used 5.7 vCPU-minutes."]}}